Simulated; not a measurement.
{"formula": "YAuGa", "space_group": "P6_3/mmc", "property": "Bader charges", "method": {"name": "r²SCAN, with Bader's analysis of the density", "program": "our DFT code", "known_error": "In our tests on over 100 crystals, our DFT code's and VASP's mean charges of an element differed by 0.01 e in the median, and by about 0.3 e at most, in perchlorates, where our DFT code's match a calculation with all the electrons."}, "notes": ["A Bader charge is not an oxidation state: in a salt it's usually smaller, and in an alloy it also counts how the atoms share the space.", "Our own script averages the atoms' charges, and gives any maximum of the density on a bond between two like atoms of a non-metal or metalloid to those atoms.", "Electrons between the atoms, as in an electride, count as an atom's unless the density has a maximum there.", "The values leave out spin–orbit coupling."], "caution": "The crystal's structure or ground state is in some doubt; see the notes after the results.", "structure": {"cell": {"a": 4.486, "c": 7.164}, "sites": [["Y", "2a", 0, 0, 0], ["Au", "2c", "1/3", "2/3", 0.25], ["Ga", "2d", "1/3", "2/3", 0.75]], "relaxed_in": "r²SCAN", "starting_structure": "a calculated one from the Alexandria database"}, "values": {"mean_charges_e": {"Y": 1.77, "Au": -1.59, "Ga": -0.18}, "mean_basin_volumes_Å3": {"Y": 15.4, "Au": 28.1, "Ga": 18.9}}, "ground_state": {"method": "r²SCAN", "program": "our DFT code", "energy_above_hull_meV_per_atom": 36, "magnetic_order": "none"}, "notes_on_the_results": {"notes": ["The remaining notes are on the crystal's structure and ground state.", "The crystal lies 36 meV per atom above another structure of this formula, one built by analogy with a form of CeAgGa, in space group Imm2."]}, "run_times": {"this_property": ["Our DFT code, r²SCAN single point with Bader charges (6 atoms, 847 k-points): 10 s on 4 vCPUs (AMD EPYC)."]}}